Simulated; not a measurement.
{"formula": "LiMgAl3H12", "space_group": "P2_1/c", "property": "infrared spectrum", "method": {"name": "r²SCAN, from the harmonic vibrations at Γ and the Born charges", "program": "dft", "known_error": "In our tests of r²SCAN on 200 measured infrared and Raman lines of 41 crystals, half of the frequencies were within 1.6% and nine in ten within 7%, soft ones worst, but no intensity was compared with a measurement."}, "notes": ["By symmetry, the optical modes are 51Ag + 51Bg, seen in Raman spectra alone; and 50Au + 49Bu, seen in infrared spectra alone.", "Only a few kinds of bond are examined in naming a mode's motion, so it may also stretch others.", "The lines are at their harmonic, transverse frequencies. Stability away from Γ wasn't calculated. Intensities are areas, averaged over directions and for a mole of the formula as it's written. A relative one has the largest as 100, and is null where symmetry forbids the line. Brackets give the direction of the field that is absorbed. Only the main shares of the kinetic energy are given.", "The remaining notes are on the crystal's structure and ground state.", "The gap in r²SCAN is typically 20 to 30% too narrow, by our tests."], "caution": "Some of these results are doubtful; see the notes after them.", "values": {"infrared_active_lines": 99, "strongest_line_cm-1": 654, "its_intensity_km_per_mol": 1912, "total_intensity_km_per_mol": 20494, "highest_polar_longitudinal_frequency_cm-1": 2024, "lines": [{"frequency_cm-1": 62, "symmetry": "Bg", "relative_intensity": null, "raman_active": true, "kinetic_energy": "Al 60%, H 18%, Mg 18%", "motion": "shifts AlH₄ groups"}, {"frequency_cm-1": 74, "symmetry": "Au (∥ b)", "relative_intensity": 0, "raman_active": false, "kinetic_energy": "Al 59%, Mg 28%", "motion": "shifts AlH₄ groups"}, {"frequency_cm-1": 79, "symmetry": "Bu (⊥ b)", "relative_intensity": 0, "raman_active": false, "kinetic_energy": "Al 60%, Mg 24%", "motion": "shifts AlH₄ groups"}, {"frequency_cm-1": 81, "symmetry": "Ag", "relative_intensity": null, "raman_active": true, "kinetic_energy": "Al 69%, Mg 16%", "motion": "shifts AlH₄ groups"}, {"frequency_cm-1": 84, "symmetry": "Au (∥ b)", "relative_intensity": 0, "raman_active": false, "kinetic_energy": "Al 57%, Mg 28%", "motion": "shifts AlH₄ groups"}, {"frequency_cm-1": 98, "symmetry": "Au (∥ b)", "relative_intensity": 0, "raman_active": false, "kinetic_energy": "Al 68%", "motion": "shifts AlH₄ groups"}, {"frequency_cm-1": 102, "symmetry": "Bg", "relative_intensity": null, "raman_active": true, "kinetic_energy": "Al 69%, Mg 18%", "motion": "shifts AlH₄ groups"}, {"frequency_cm-1": 104, "symmetry": "Bu (⊥ b)", "relative_intensity": 0, "raman_active": false, "kinetic_energy": "Al 85%", "motion": "shifts AlH₄ groups"}, {"frequency_cm-1": 105, "symmetry": "Ag", "relative_intensity": null, "raman_active": true, "kinetic_energy": "Al 71%", "motion": "shifts AlH₄ groups"}, {"frequency_cm-1": 106, "symmetry": "Bg", "relative_intensity": null, "raman_active": true, "kinetic_energy": "Al 81%", "motion": "shifts AlH₄ groups"}, {"frequency_cm-1": 109, "symmetry": "Ag", "relative_intensity": null, "raman_active": true, "kinetic_energy": "Al 60%, Mg 25%", "motion": "shifts AlH₄ groups"}, {"frequency_cm-1": 115, "symmetry": "Au (∥ b)", "relative_intensity": 0, "raman_active": false, "kinetic_energy": "Al 77%", "motion": "shifts AlH₄ groups"}, {"frequency_cm-1": 117, "symmetry": "Ag", "relative_intensity": null, "raman_active": true, "kinetic_energy": "Al 71%, Mg 15%", "motion": "shifts AlH₄ groups"}, {"frequency_cm-1": 122, "symmetry": "Bu (⊥ b)", "relative_intensity": 0, "raman_active": false, "kinetic_energy": "Al 81%, H 19%", "motion": "shifts AlH₄ groups"}, {"frequency_cm-1": 127, "symmetry": "Au (∥ b)", "relative_intensity": 0, "raman_active": false, "kinetic_energy": "Al 81%", "motion": "shifts AlH₄ groups"}, {"frequency_cm-1": 128, "symmetry": "Ag", "relative_intensity": null, "raman_active": true, "kinetic_energy": "Al 69%, Mg 17%", "motion": "shifts AlH₄ groups"}, {"frequency_cm-1": 129, "symmetry": "Ag", "relative_intensity": null, "raman_active": true, "kinetic_energy": "Al 65%, Mg 15%", "motion": "shifts AlH₄ groups"}, {"frequency_cm-1": 132, "symmetry": "Bg", "relative_intensity": null, "raman_active": true, "kinetic_energy": "Al 62%, Mg 28%", "motion": "shifts AlH₄ groups"}, {"frequency_cm-1": 133, "symmetry": "Bu (⊥ b)", "relative_intensity": 0, "raman_active": false, "kinetic_energy": "Al 71%", "motion": "shifts AlH₄ groups"}, {"frequency_cm-1": 133, "symmetry": "Bg", "relative_intensity": null, "raman_active": true, "kinetic_energy": "Al 77%", "motion": "shifts AlH₄ groups"}, {"frequency_cm-1": 135, "symmetry": "Au (∥ b)", "relative_intensity": 0, "raman_active": false, "kinetic_energy": "Al 79%, H 17%", "motion": "shifts AlH₄ groups"}, {"frequency_cm-1": 142, "symmetry": "Bg", "relative_intensity": null, "raman_active": true, "kinetic_energy": "Al 67%, Mg 17%", "motion": "shifts AlH₄ groups"}, {"frequency_cm-1": 144, "symmetry": "Bu (⊥ b)", "relative_intensity": 0, "raman_active": false, "kinetic_energy": "Al 63%", "motion": "shifts AlH₄ groups"}, {"frequency_cm-1": 153, "symmetry": "Bu (⊥ b)", "relative_intensity": 0, "raman_active": false, "kinetic_energy": "Al 74%, H 16%", "motion": "shifts AlH₄ groups"}, {"frequency_cm-1": 160, "symmetry": "Bg", "relative_intensity": null, "raman_active": true, "kinetic_energy": "Al 71%, H 19%", "motion": "shifts AlH₄ groups"}, {"frequency_cm-1": 161, "symmetry": "Ag", "relative_intensity": null, "raman_active": true, "kinetic_energy": "Al 71%", "motion": "shifts AlH₄ groups"}, {"frequency_cm-1": 162, "symmetry": "Au (∥ b)", "relative_intensity": 0, "raman_active": false, "kinetic_energy": "Al 81%", "motion": "shifts AlH₄ groups"}, {"frequency_cm-1": 164, "symmetry": "Ag", "relative_intensity": null, "raman_active": true, "kinetic_energy": "Al 62%, H 15%", "motion": "shifts AlH₄ groups"}, {"frequency_cm-1": 165, "symmetry": "Au (∥ b)", "relative_intensity": 0, "raman_active": false, "kinetic_energy": "Al 71%", "motion": "shifts AlH₄ groups"}, {"frequency_cm-1": 168, "symmetry": "Bg", "relative_intensity": null, "raman_active": true, "kinetic_energy": "Al 80%", "motion": "shifts AlH₄ groups"}, {"frequency_cm-1": 177, "symmetry": "Ag", "relative_intensity": null, "raman_active": true, "kinetic_energy": "Al 59%, H 24%", "motion": "shifts AlH₄ groups"}, {"frequency_cm-1": 181, "symmetry": "Bg", "relative_intensity": null, "raman_active": true, "kinetic_energy": "Al 74%, H 21%", "motion": "shifts AlH₄ groups"}, {"frequency_cm-1": 186, "symmetry": "Bu (⊥ b)", "relative_intensity": 0, "raman_active": false, "kinetic_energy": "Al 86%", "motion": "shifts AlH₄ groups"}, {"frequency_cm-1": 192, "symmetry": "Ag", "relative_intensity": null, "raman_active": true, "kinetic_energy": "Al 65%", "motion": "shifts AlH₄ groups"}, {"frequency_cm-1": 201, "symmetry": "Ag", "relative_intensity": null, "raman_active": true, "kinetic_energy": "Al 31%, H 30%, Mg 20%"}, {"frequency_cm-1": 207, "symmetry": "Au (∥ b)", "relative_intensity": 0, "raman_active": false, "kinetic_energy": "Al 34%, Li 29%, Mg 23%"}, {"frequency_cm-1": 209, "symmetry": "Bg", "relative_intensity": null, "raman_active": true, "kinetic_energy": "Li 60%, Al 22%"}, {"frequency_cm-1": 212, "symmetry": "Bg", "relative_intensity": null, "raman_active": true, "kinetic_energy": "Al 39%, Mg 31%, H 25%"}, {"frequency_cm-1": 217, "symmetry": "Ag", "relative_intensity": null, "raman_active": true, "kinetic_energy": "Li 54%, Al 22%"}, {"frequency_cm-1": 222, "symmetry": "Bu (⊥ b)", "relative_intensity": 6, "raman_active": false, "kinetic_energy": "Li 72%, Al 19%"}, {"frequency_cm-1": 224, "symmetry": "Ag", "relative_intensity": null, "raman_active": true, "kinetic_energy": "Li 32%, H 27%, Mg 21%"}, {"frequency_cm-1": 224, "symmetry": "Au (∥ b)", "relative_intensity": 3, "raman_active": false, "kinetic_energy": "Li 48%, Al 27%, Mg 16%"}, {"frequency_cm-1": 225, "symmetry": "Bg", "relative_intensity": null, "raman_active": true, "kinetic_energy": "Mg 31%, H 27%, Li 21%"}, {"frequency_cm-1": 227, "symmetry": "Bu (⊥ b)", "relative_intensity": 0, "raman_active": false, "kinetic_energy": "Mg 44%, Al 30%, H 15%"}, {"frequency_cm-1": 240, "symmetry": "Bg", "relative_intensity": null, "raman_active": true, "kinetic_energy": "Li 48%, H 25%"}, {"frequency_cm-1": 248, "symmetry": "Bu (⊥ b)", "relative_intensity": 1, "raman_active": false, "kinetic_energy": "Mg 43%, H 30%, Al 22%"}, {"frequency_cm-1": 252, "symmetry": "Bg", "relative_intensity": null, "raman_active": true, "kinetic_energy": "Mg 42%, Al 24%, H 22%"}, {"frequency_cm-1": 252, "symmetry": "Au (∥ b)", "relative_intensity": 2, "raman_active": false, "kinetic_energy": "Mg 42%, Al 28%, H 22%"}, {"frequency_cm-1": 257, "symmetry": "Ag", "relative_intensity": null, "raman_active": true, "kinetic_energy": "Al 26%, Li 26%, Mg 25%"}, {"frequency_cm-1": 259, "symmetry": "Au (∥ b)", "relative_intensity": 2, "raman_active": false, "kinetic_energy": "Mg 52%, Al 27%"}, {"frequency_cm-1": 261, "symmetry": "Bu (⊥ b)", "relative_intensity": 5, "raman_active": false, "kinetic_energy": "Mg 53%, Al 27%"}, {"frequency_cm-1": 268, "symmetry": "Bg", "relative_intensity": null, "raman_active": true, "kinetic_energy": "Li 41%, H 27%, Mg 24%"}, {"frequency_cm-1": 277, "symmetry": "Bg", "relative_intensity": null, "raman_active": true, "kinetic_energy": "H 64%, Al 19%", "motion": "turns AlH₄ groups"}, {"frequency_cm-1": 278, "symmetry": "Ag", "relative_intensity": null, "raman_active": true, "kinetic_energy": "Mg 38%, Li 27%, Al 22%"}, {"frequency_cm-1": 281, "symmetry": "Au (∥ b)", "relative_intensity": 0, "raman_active": false, "kinetic_energy": "Li 61%, Al 20%"}, {"frequency_cm-1": 283, "symmetry": "Bu (⊥ b)", "relative_intensity": 4, "raman_active": false, "kinetic_energy": "Li 42%, H 33%"}, {"frequency_cm-1": 291, "symmetry": "Bu (⊥ b)", "relative_intensity": 6, "raman_active": false, "kinetic_energy": "H 38%, Li 31%, Mg 18%"}, {"frequency_cm-1": 303, "symmetry": "Au (∥ b)", "relative_intensity": 10, "raman_active": false, "kinetic_energy": "Li 59%, H 21%"}, {"frequency_cm-1": 303, "symmetry": "Bu (⊥ b)", "relative_intensity": 2, "raman_active": false, "kinetic_energy": "Li 52%, H 28%"}, {"frequency_cm-1": 311, "symmetry": "Au (∥ b)", "relative_intensity": 0, "raman_active": false, "kinetic_energy": "H 87%", "motion": "turns AlH₄ groups"}, {"frequency_cm-1": 317, "symmetry": "Ag", "relative_intensity": null, "raman_active": true, "kinetic_energy": "H 72%, Li 17%", "motion": "turns AlH₄ groups"}, {"frequency_cm-1": 333, "symmetry": "Bu (⊥ b)", "relative_intensity": 0, "raman_active": false, "kinetic_energy": "H 73%", "motion": "turns AlH₄ groups"}, {"frequency_cm-1": 342, "symmetry": "Bg", "relative_intensity": null, "raman_active": true, "kinetic_energy": "H 70%, Li 22%", "motion": "turns AlH₄ groups"}, {"frequency_cm-1": 342, "symmetry": "Au (∥ b)", "relative_intensity": 3, "raman_active": false, "kinetic_energy": "H 75%", "motion": "turns AlH₄ groups"}, {"frequency_cm-1": 350, "symmetry": "Ag", "relative_intensity": null, "raman_active": true, "kinetic_energy": "H 59%, Li 19%"}, {"frequency_cm-1": 353, "symmetry": "Au (∥ b)", "relative_intensity": 0, "raman_active": false, "kinetic_energy": "H 85%", "motion": "turns AlH₄ groups"}, {"frequency_cm-1": 356, "symmetry": "Bg", "relative_intensity": null, "raman_active": true, "kinetic_energy": "H 60%, Li 20%"}, {"frequency_cm-1": 360, "symmetry": "Ag", "relative_intensity": null, "raman_active": true, "kinetic_energy": "H 72%, Li 22%", "motion": "turns AlH₄ groups"}, {"frequency_cm-1": 364, "symmetry": "Bu (⊥ b)", "relative_intensity": 0, "raman_active": false, "kinetic_energy": "H 88%", "motion": "turns AlH₄ groups"}, {"frequency_cm-1": 368, "symmetry": "Bg", "relative_intensity": null, "raman_active": true, "kinetic_energy": "H 80%", "motion": "turns AlH₄ groups"}, {"frequency_cm-1": 385, "symmetry": "Ag", "relative_intensity": null, "raman_active": true, "kinetic_energy": "H 87%", "motion": "turns AlH₄ groups"}, {"frequency_cm-1": 395, "symmetry": "Au (∥ b)", "relative_intensity": 0, "raman_active": false, "kinetic_energy": "H 93%", "motion": "turns AlH₄ groups"}, {"frequency_cm-1": 403, "symmetry": "Bu (⊥ b)", "relative_intensity": 0, "raman_active": false, "kinetic_energy": "H 93%", "motion": "turns AlH₄ groups"}, {"frequency_cm-1": 412, "symmetry": "Bu (⊥ b)", "relative_intensity": 0, "raman_active": false, "kinetic_energy": "H 89%", "motion": "turns AlH₄ groups"}, {"frequency_cm-1": 418, "symmetry": "Au (∥ b)", "relative_intensity": 0, "raman_active": false, "kinetic_energy": "H 88%", "motion": "turns AlH₄ groups"}, {"frequency_cm-1": 444, "symmetry": "Ag", "relative_intensity": null, "raman_active": true, "kinetic_energy": "H 90%", "motion": "turns AlH₄ groups"}, {"frequency_cm-1": 462, "symmetry": "Bg", "relative_intensity": null, "raman_active": true, "kinetic_energy": "H 86%", "motion": "turns AlH₄ groups"}, {"frequency_cm-1": 465, "symmetry": "Ag", "relative_intensity": null, "raman_active": true, "kinetic_energy": "H 88%", "motion": "turns AlH₄ groups"}, {"frequency_cm-1": 472, "symmetry": "Bg", "relative_intensity": null, "raman_active": true, "kinetic_energy": "H 94%", "motion": "turns AlH₄ groups"}, {"frequency_cm-1": 475, "symmetry": "Bu (⊥ b)", "relative_intensity": 0, "raman_active": false, "kinetic_energy": "H 96%", "motion": "turns AlH₄ groups"}, {"frequency_cm-1": 489, "symmetry": "Au (∥ b)", "relative_intensity": 0, "raman_active": false, "kinetic_energy": "H 92%", "motion": "turns AlH₄ groups"}, {"frequency_cm-1": 501, "symmetry": "Bg", "relative_intensity": null, "raman_active": true, "kinetic_energy": "H 93%", "motion": "turns AlH₄ groups"}, {"frequency_cm-1": 503, "symmetry": "Ag", "relative_intensity": null, "raman_active": true, "kinetic_energy": "H 93%", "motion": "turns AlH₄ groups"}, {"frequency_cm-1": 512, "symmetry": "Bu (⊥ b)", "relative_intensity": 6, "raman_active": false, "kinetic_energy": "H 94%", "motion": "turns AlH₄ groups"}, {"frequency_cm-1": 526, "symmetry": "Au (∥ b)", "relative_intensity": 2, "raman_active": false, "kinetic_energy": "H 95%", "motion": "turns AlH₄ groups"}, {"frequency_cm-1": 554, "symmetry": "Bu (⊥ b)", "relative_intensity": 14, "raman_active": false, "kinetic_energy": "H 94%", "motion": "turns AlH₄ groups"}, {"frequency_cm-1": 556, "symmetry": "Au (∥ b)", "relative_intensity": 2, "raman_active": false, "kinetic_energy": "H 92%", "motion": "turns AlH₄ groups"}, {"frequency_cm-1": 560, "symmetry": "Bg", "relative_intensity": null, "raman_active": true, "kinetic_energy": "H 97%", "motion": "turns AlH₄ groups"}, {"frequency_cm-1": 567, "symmetry": "Ag", "relative_intensity": null, "raman_active": true, "kinetic_energy": "H 96%", "motion": "turns AlH₄ groups"}, {"frequency_cm-1": 578, "symmetry": "Bu (⊥ b)", "relative_intensity": 10, "raman_active": false, "kinetic_energy": "H 93%", "motion": "turns AlH₄ groups"}, {"frequency_cm-1": 578, "symmetry": "Ag", "relative_intensity": null, "raman_active": true, "kinetic_energy": "H 93%", "motion": "turns AlH₄ groups"}, {"frequency_cm-1": 584, "symmetry": "Bg", "relative_intensity": null, "raman_active": true, "kinetic_energy": "H 92%", "motion": "turns AlH₄ groups"}, {"frequency_cm-1": 587, "symmetry": "Au (∥ b)", "relative_intensity": 7, "raman_active": false, "kinetic_energy": "H 94%", "motion": "turns AlH₄ groups"}, {"frequency_cm-1": 654, "symmetry": "Au (∥ b)", "relative_intensity": 100, "raman_active": false, "kinetic_energy": "H 93%", "motion": "bends AlH₄ groups"}, {"frequency_cm-1": 657, "symmetry": "Bu (⊥ b)", "relative_intensity": 16, "raman_active": false, "kinetic_energy": "H 93%", "motion": "bends AlH₄ groups"}, {"frequency_cm-1": 671, "symmetry": "Au (∥ b)", "relative_intensity": 0, "raman_active": false, "kinetic_energy": "H 94%", "motion": "bends AlH₄ groups"}, {"frequency_cm-1": 681, "symmetry": "Bu (⊥ b)", "relative_intensity": 20, "raman_active": false, "kinetic_energy": "H 93%", "motion": "bends AlH₄ groups"}, {"frequency_cm-1": 690, "symmetry": "Ag", "relative_intensity": null, "raman_active": true, "kinetic_energy": "H 95%", "motion": "bends AlH₄ groups"}, {"frequency_cm-1": 690, "symmetry": "Bg", "relative_intensity": null, "raman_active": true, "kinetic_energy": "H 95%", "motion": "bends AlH₄ groups"}, {"frequency_cm-1": 691, "symmetry": "Au (∥ b)", "relative_intensity": 4, "raman_active": false, "kinetic_energy": "H 93%", "motion": "bends AlH₄ groups"}, {"frequency_cm-1": 695, "symmetry": "Ag", "relative_intensity": null, "raman_active": true, "kinetic_energy": "H 95%", "motion": "bends AlH₄ groups"}, {"frequency_cm-1": 697, "symmetry": "Bg", "relative_intensity": null, "raman_active": true, "kinetic_energy": "H 95%", "motion": "bends AlH₄ groups"}, {"frequency_cm-1": 699, "symmetry": "Bu (⊥ b)", "relative_intensity": 56, "raman_active": false, "kinetic_energy": "H 94%", "motion": "bends AlH₄ groups"}, {"frequency_cm-1": 699, "symmetry": "Au (∥ b)", "relative_intensity": 4, "raman_active": false, "kinetic_energy": "H 95%", "motion": "bends AlH₄ groups"}, {"frequency_cm-1": 704, "symmetry": "Ag", "relative_intensity": null, "raman_active": true, "kinetic_energy": "H 95%", "motion": "bends AlH₄ groups"}, {"frequency_cm-1": 706, "symmetry": "Bu (⊥ b)", "relative_intensity": 85, "raman_active": false, "kinetic_energy": "H 94%", "motion": "bends AlH₄ groups"}, {"frequency_cm-1": 717, "symmetry": "Bg", "relative_intensity": null, "raman_active": true, "kinetic_energy": "H 94%", "motion": "bends AlH₄ groups"}, {"frequency_cm-1": 724, "symmetry": "Ag", "relative_intensity": null, "raman_active": true, "kinetic_energy": "H 93%", "motion": "bends AlH₄ groups"}, {"frequency_cm-1": 725, "symmetry": "Au (∥ b)", "relative_intensity": 0, "raman_active": false, "kinetic_energy": "H 98%", "motion": "bends AlH₄ groups"}, {"frequency_cm-1": 730, "symmetry": "Bu (⊥ b)", "relative_intensity": 6, "raman_active": false, "kinetic_energy": "H 98%", "motion": "bends AlH₄ groups"}, {"frequency_cm-1": 737, "symmetry": "Au (∥ b)", "relative_intensity": 13, "raman_active": false, "kinetic_energy": "H 94%", "motion": "bends AlH₄ groups"}, {"frequency_cm-1": 739, "symmetry": "Bg", "relative_intensity": null, "raman_active": true, "kinetic_energy": "H 95%", "motion": "bends AlH₄ groups"}, {"frequency_cm-1": 743, "symmetry": "Bu (⊥ b)", "relative_intensity": 24, "raman_active": false, "kinetic_energy": "H 97%", "motion": "bends AlH₄ groups"}, {"frequency_cm-1": 747, "symmetry": "Au (∥ b)", "relative_intensity": 0, "raman_active": false, "kinetic_energy": "H 99%", "motion": "bends AlH₄ groups"}, {"frequency_cm-1": 747, "symmetry": "Ag", "relative_intensity": null, "raman_active": true, "kinetic_energy": "H 95%", "motion": "bends AlH₄ groups"}, {"frequency_cm-1": 750, "symmetry": "Bu (⊥ b)", "relative_intensity": 25, "raman_active": false, "kinetic_energy": "H 94%", "motion": "bends AlH₄ groups"}, {"frequency_cm-1": 751, "symmetry": "Bg", "relative_intensity": null, "raman_active": true, "kinetic_energy": "H 95%", "motion": "bends AlH₄ groups"}, {"frequency_cm-1": 766, "symmetry": "Ag", "relative_intensity": null, "raman_active": true, "kinetic_energy": "H 95%", "motion": "bends AlH₄ groups"}, {"frequency_cm-1": 769, "symmetry": "Ag", "relative_intensity": null, "raman_active": true, "kinetic_energy": "H 95%", "motion": "bends AlH₄ groups"}, {"frequency_cm-1": 774, "symmetry": "Bg", "relative_intensity": null, "raman_active": true, "kinetic_energy": "H 97%", "motion": "bends AlH₄ groups"}, {"frequency_cm-1": 783, "symmetry": "Bg", "relative_intensity": null, "raman_active": true, "kinetic_energy": "H 98%", "motion": "bends AlH₄ groups"}, {"frequency_cm-1": 785, "symmetry": "Bu (⊥ b)", "relative_intensity": 1, "raman_active": false, "kinetic_energy": "H 97%", "motion": "bends AlH₄ groups"}, {"frequency_cm-1": 790, "symmetry": "Bu (⊥ b)", "relative_intensity": 7, "raman_active": false, "kinetic_energy": "H 99%", "motion": "bends AlH₄ groups"}, {"frequency_cm-1": 793, "symmetry": "Au (∥ b)", "relative_intensity": 4, "raman_active": false, "kinetic_energy": "H 95%", "motion": "bends AlH₄ groups"}, {"frequency_cm-1": 794, "symmetry": "Ag", "relative_intensity": null, "raman_active": true, "kinetic_energy": "H 97%", "motion": "bends AlH₄ groups"}, {"frequency_cm-1": 802, "symmetry": "Bg", "relative_intensity": null, "raman_active": true, "kinetic_energy": "H 96%", "motion": "bends AlH₄ groups"}, {"frequency_cm-1": 802, "symmetry": "Bu (⊥ b)", "relative_intensity": 43, "raman_active": false, "kinetic_energy": "H 96%", "motion": "bends AlH₄ groups"}, {"frequency_cm-1": 805, "symmetry": "Au (∥ b)", "relative_intensity": 2, "raman_active": false, "kinetic_energy": "H 99%", "motion": "bends AlH₄ groups"}, {"frequency_cm-1": 810, "symmetry": "Ag", "relative_intensity": null, "raman_active": true, "kinetic_energy": "H 96%", "motion": "bends AlH₄ groups"}, {"frequency_cm-1": 818, "symmetry": "Au (∥ b)", "relative_intensity": 1, "raman_active": false, "kinetic_energy": "H 94%", "motion": "bends AlH₄ groups"}, {"frequency_cm-1": 820, "symmetry": "Bg", "relative_intensity": null, "raman_active": true, "kinetic_energy": "H 96%", "motion": "bends AlH₄ groups"}, {"frequency_cm-1": 833, "symmetry": "Ag", "relative_intensity": null, "raman_active": true, "kinetic_energy": "H 98%", "motion": "bends AlH₄ groups"}, {"frequency_cm-1": 836, "symmetry": "Bg", "relative_intensity": null, "raman_active": true, "kinetic_energy": "H 97%", "motion": "bends AlH₄ groups"}, {"frequency_cm-1": 852, "symmetry": "Bu (⊥ b)", "relative_intensity": 13, "raman_active": false, "kinetic_energy": "H 97%", "motion": "bends AlH₄ groups"}, {"frequency_cm-1": 852, "symmetry": "Bg", "relative_intensity": null, "raman_active": true, "kinetic_energy": "H 97%", "motion": "bends AlH₄ groups"}, {"frequency_cm-1": 854, "symmetry": "Ag", "relative_intensity": null, "raman_active": true, "kinetic_energy": "H 97%", "motion": "bends AlH₄ groups"}, {"frequency_cm-1": 855, "symmetry": "Au (∥ b)", "relative_intensity": 6, "raman_active": false, "kinetic_energy": "H 97%", "motion": "bends AlH₄ groups"}, {"frequency_cm-1": 867, "symmetry": "Bu (⊥ b)", "relative_intensity": 7, "raman_active": false, "kinetic_energy": "H 94%", "motion": "bends AlH₄ groups"}, {"frequency_cm-1": 879, "symmetry": "Ag", "relative_intensity": null, "raman_active": true, "kinetic_energy": "H 94%", "motion": "bends AlH₄ groups"}, {"frequency_cm-1": 883, "symmetry": "Bg", "relative_intensity": null, "raman_active": true, "kinetic_energy": "H 96%", "motion": "bends AlH₄ groups"}, {"frequency_cm-1": 883, "symmetry": "Au (∥ b)", "relative_intensity": 4, "raman_active": false, "kinetic_energy": "H 96%", "motion": "bends AlH₄ groups"}, {"frequency_cm-1": 884, "symmetry": "Au (∥ b)", "relative_intensity": 4, "raman_active": false, "kinetic_energy": "H 94%", "motion": "bends AlH₄ groups"}, {"frequency_cm-1": 887, "symmetry": "Bu (⊥ b)", "relative_intensity": 0, "raman_active": false, "kinetic_energy": "H 96%", "motion": "bends AlH₄ groups"}, {"frequency_cm-1": 905, "symmetry": "Au (∥ b)", "relative_intensity": 2, "raman_active": false, "kinetic_energy": "H 95%", "motion": "bends AlH₄ groups"}, {"frequency_cm-1": 906, "symmetry": "Ag", "relative_intensity": null, "raman_active": true, "kinetic_energy": "H 96%", "motion": "bends AlH₄ groups"}, {"frequency_cm-1": 907, "symmetry": "Bu (⊥ b)", "relative_intensity": 8, "raman_active": false, "kinetic_energy": "H 94%", "motion": "bends AlH₄ groups"}, {"frequency_cm-1": 913, "symmetry": "Bg", "relative_intensity": null, "raman_active": true, "kinetic_energy": "H 97%", "motion": "bends AlH₄ groups"}, {"frequency_cm-1": 916, "symmetry": "Ag", "relative_intensity": null, "raman_active": true, "kinetic_energy": "H 96%", "motion": "bends AlH₄ groups"}, {"frequency_cm-1": 937, "symmetry": "Bg", "relative_intensity": null, "raman_active": true, "kinetic_energy": "H 94%", "motion": "bends AlH₄ groups"}, {"frequency_cm-1": 956, "symmetry": "Au (∥ b)", "relative_intensity": 0, "raman_active": false, "kinetic_energy": "H 97%", "motion": "bends AlH₄ groups"}, {"frequency_cm-1": 959, "symmetry": "Ag", "relative_intensity": null, "raman_active": true, "kinetic_energy": "H 97%", "motion": "bends AlH₄ groups"}, {"frequency_cm-1": 960, "symmetry": "Bu (⊥ b)", "relative_intensity": 7, "raman_active": false, "kinetic_energy": "H 97%", "motion": "bends AlH₄ groups"}, {"frequency_cm-1": 976, "symmetry": "Bg", "relative_intensity": null, "raman_active": true, "kinetic_energy": "H 96%", "motion": "bends AlH₄ groups"}, {"frequency_cm-1": 1777, "symmetry": "Au (∥ b)", "relative_intensity": 0, "raman_active": false, "kinetic_energy": "H 97%", "motion": "stretches Al–H antisymmetrically"}, {"frequency_cm-1": 1782, "symmetry": "Bu (⊥ b)", "relative_intensity": 52, "raman_active": false, "kinetic_energy": "H 97%", "motion": "stretches Al–H antisymmetrically"}, {"frequency_cm-1": 1785, "symmetry": "Ag", "relative_intensity": null, "raman_active": true, "kinetic_energy": "H 97%", "motion": "stretches Al–H antisymmetrically"}, {"frequency_cm-1": 1789, "symmetry": "Bg", "relative_intensity": null, "raman_active": true, "kinetic_energy": "H 97%", "motion": "stretches Al–H antisymmetrically"}, {"frequency_cm-1": 1804, "symmetry": "Ag", "relative_intensity": null, "raman_active": true, "kinetic_energy": "H 97%", "motion": "stretches Al–H antisymmetrically"}, {"frequency_cm-1": 1805, "symmetry": "Au (∥ b)", "relative_intensity": 88, "raman_active": false, "kinetic_energy": "H 97%", "motion": "stretches Al–H antisymmetrically"}, {"frequency_cm-1": 1810, "symmetry": "Bu (⊥ b)", "relative_intensity": 20, "raman_active": false, "kinetic_energy": "H 97%", "motion": "stretches Al–H antisymmetrically"}, {"frequency_cm-1": 1816, "symmetry": "Bg", "relative_intensity": null, "raman_active": true, "kinetic_energy": "H 97%", "motion": "stretches Al–H antisymmetrically"}, {"frequency_cm-1": 1822, "symmetry": "Ag", "relative_intensity": null, "raman_active": true, "kinetic_energy": "H 97%", "motion": "stretches Al–H antisymmetrically"}, {"frequency_cm-1": 1824, "symmetry": "Bg", "relative_intensity": null, "raman_active": true, "kinetic_energy": "H 97%", "motion": "stretches Al–H antisymmetrically"}, {"frequency_cm-1": 1827, "symmetry": "Au (∥ b)", "relative_intensity": 3, "raman_active": false, "kinetic_energy": "H 97%", "motion": "stretches Al–H antisymmetrically"}, {"frequency_cm-1": 1828, "symmetry": "Ag", "relative_intensity": null, "raman_active": true, "kinetic_energy": "H 97%", "motion": "stretches Al–H antisymmetrically"}, {"frequency_cm-1": 1829, "symmetry": "Bu (⊥ b)", "relative_intensity": 3, "raman_active": false, "kinetic_energy": "H 97%", "motion": "stretches Al–H antisymmetrically"}, {"frequency_cm-1": 1831, "symmetry": "Bg", "relative_intensity": null, "raman_active": true, "kinetic_energy": "H 96%", "motion": "stretches Al–H antisymmetrically"}, {"frequency_cm-1": 1831, "symmetry": "Ag", "relative_intensity": null, "raman_active": true, "kinetic_energy": "H 96%", "motion": "stretches Al–H antisymmetrically"}, {"frequency_cm-1": 1837, "symmetry": "Au (∥ b)", "relative_intensity": 8, "raman_active": false, "kinetic_energy": "H 96%", "motion": "stretches Al–H antisymmetrically"}, {"frequency_cm-1": 1838, "symmetry": "Bu (⊥ b)", "relative_intensity": 42, "raman_active": false, "kinetic_energy": "H 97%", "motion": "stretches Al–H antisymmetrically"}, {"frequency_cm-1": 1840, "symmetry": "Bg", "relative_intensity": null, "raman_active": true, "kinetic_energy": "H 98%", "motion": "stretches Al–H antisymmetrically"}, {"frequency_cm-1": 1845, "symmetry": "Bu (⊥ b)", "relative_intensity": 75, "raman_active": false, "kinetic_energy": "H 96%", "motion": "stretches Al–H antisymmetrically"}, {"frequency_cm-1": 1847, "symmetry": "Bu (⊥ b)", "relative_intensity": 79, "raman_active": false, "kinetic_energy": "H 98%", "motion": "stretches Al–H antisymmetrically"}, {"frequency_cm-1": 1849, "symmetry": "Au (∥ b)", "relative_intensity": 3, "raman_active": false, "kinetic_energy": "H 97%", "motion": "stretches Al–H antisymmetrically"}, {"frequency_cm-1": 1853, "symmetry": "Ag", "relative_intensity": null, "raman_active": true, "kinetic_energy": "H 97%", "motion": "stretches Al–H antisymmetrically"}, {"frequency_cm-1": 1854, "symmetry": "Bg", "relative_intensity": null, "raman_active": true, "kinetic_energy": "H 97%", "motion": "stretches Al–H antisymmetrically"}, {"frequency_cm-1": 1858, "symmetry": "Au (∥ b)", "relative_intensity": 23, "raman_active": false, "kinetic_energy": "H 96%", "motion": "stretches Al–H antisymmetrically"}, {"frequency_cm-1": 1860, "symmetry": "Ag", "relative_intensity": null, "raman_active": true, "kinetic_energy": "H 97%", "motion": "stretches Al–H antisymmetrically"}, {"frequency_cm-1": 1870, "symmetry": "Au (∥ b)", "relative_intensity": 38, "raman_active": false, "kinetic_energy": "H 97%", "motion": "stretches Al–H antisymmetrically"}, {"frequency_cm-1": 1880, "symmetry": "Bu (⊥ b)", "relative_intensity": 25, "raman_active": false, "kinetic_energy": "H 97%", "motion": "stretches Al–H antisymmetrically"}, {"frequency_cm-1": 1880, "symmetry": "Ag", "relative_intensity": null, "raman_active": true, "kinetic_energy": "H 97%", "motion": "stretches Al–H antisymmetrically"}, {"frequency_cm-1": 1881, "symmetry": "Bg", "relative_intensity": null, "raman_active": true, "kinetic_energy": "H 97%", "motion": "stretches Al–H antisymmetrically"}, {"frequency_cm-1": 1894, "symmetry": "Bg", "relative_intensity": null, "raman_active": true, "kinetic_energy": "H 97%", "motion": "stretches Al–H"}, {"frequency_cm-1": 1900, "symmetry": "Bu (⊥ b)", "relative_intensity": 10, "raman_active": false, "kinetic_energy": "H 97%", "motion": "stretches Al–H antisymmetrically"}, {"frequency_cm-1": 1905, "symmetry": "Au (∥ b)", "relative_intensity": 5, "raman_active": false, "kinetic_energy": "H 97%", "motion": "stretches Al–H antisymmetrically"}, {"frequency_cm-1": 1910, "symmetry": "Ag", "relative_intensity": null, "raman_active": true, "kinetic_energy": "H 98%", "motion": "stretches Al–H"}, {"frequency_cm-1": 1921, "symmetry": "Au (∥ b)", "relative_intensity": 0, "raman_active": false, "kinetic_energy": "H 98%", "motion": "stretches Al–H"}, {"frequency_cm-1": 1925, "symmetry": "Bg", "relative_intensity": null, "raman_active": true, "kinetic_energy": "H 97%", "motion": "stretches Al–H"}, {"frequency_cm-1": 1926, "symmetry": "Bu (⊥ b)", "relative_intensity": 9, "raman_active": false, "kinetic_energy": "H 99%", "motion": "stretches Al–H"}, {"frequency_cm-1": 1945, "symmetry": "Au (∥ b)", "relative_intensity": 2, "raman_active": false, "kinetic_energy": "H 100%", "motion": "stretches Al–H symmetrically"}, {"frequency_cm-1": 1949, "symmetry": "Bu (⊥ b)", "relative_intensity": 2, "raman_active": false, "kinetic_energy": "H 99%", "motion": "stretches Al–H"}, {"frequency_cm-1": 1949, "symmetry": "Ag", "relative_intensity": null, "raman_active": true, "kinetic_energy": "H 100%", "motion": "stretches Al–H symmetrically"}, {"frequency_cm-1": 1950, "symmetry": "Bg", "relative_intensity": null, "raman_active": true, "kinetic_energy": "H 99%", "motion": "stretches Al–H"}, {"frequency_cm-1": 1957, "symmetry": "Bg", "relative_intensity": null, "raman_active": true, "kinetic_energy": "H 99%", "motion": "stretches Al–H"}, {"frequency_cm-1": 1959, "symmetry": "Ag", "relative_intensity": null, "raman_active": true, "kinetic_energy": "H 99%", "motion": "stretches Al–H"}, {"frequency_cm-1": 1959, "symmetry": "Bu (⊥ b)", "relative_intensity": 18, "raman_active": false, "kinetic_energy": "H 99%", "motion": "stretches Al–H"}, {"frequency_cm-1": 1964, "symmetry": "Au (∥ b)", "relative_intensity": 4, "raman_active": false, "kinetic_energy": "H 99%", "motion": "stretches Al–H"}, {"frequency_cm-1": 2013, "symmetry": "Ag", "relative_intensity": null, "raman_active": true, "kinetic_energy": "H 99%", "motion": "stretches Al–H"}, {"frequency_cm-1": 2014, "symmetry": "Bu (⊥ b)", "relative_intensity": 8, "raman_active": false, "kinetic_energy": "H 98%", "motion": "stretches Al–H"}, {"frequency_cm-1": 2016, "symmetry": "Bg", "relative_intensity": null, "raman_active": true, "kinetic_energy": "H 99%", "motion": "stretches Al–H"}, {"frequency_cm-1": 2021, "symmetry": "Au (∥ b)", "relative_intensity": 3, "raman_active": false, "kinetic_energy": "H 98%", "motion": "stretches Al–H"}]}, "structure": {"cell": {"a": 8.278, "b": 8.741, "c": 14.019, "beta": 124.71}, "sites": [["Li", "4e", 0.1305, 0.0281, 0.3806], ["Mg", "4e", 0.3707, 0.0308, 0.1168], ["Al", "4e", 0.0411, 0.7485, 0.0034], ["Al", "4e", 0.2354, 0.1313, 0.8452], ["Al", "4e", 0.4765, 0.6226, 0.8608], ["H", "4e", -0.0014, 0.6253, 0.9072], ["H", "4e", 0.0507, 0.6867, 0.1146], ["H", "4e", 0.0422, 0.0271, 0.7841], ["H", "4e", 0.1261, 0.1204, 0.0623], ["H", "4e", 0.2098, 0.1883, 0.323], ["H", "4e", 0.2452, 0.661, 0.5463], ["H", "4e", 0.2986, 0.073, 0.5461], ["H", "4e", 0.3409, 0.624, 0.9088], ["H", "4e", 0.3609, 0.1039, 0.9856], ["H", "4e", 0.3786, 0.5066, 0.7513], ["H", "4e", 0.3839, 0.0709, 0.8123], ["H", "4e", 0.4786, 0.7123, 0.3078]], "relaxed_in": "r²SCAN", "starting_structure": "a calculated one from the Materials Project"}, "ground_state": {"method": "r²SCAN", "program": "dft", "energy_above_hull_meV_per_atom": 39, "magnetic_order": "none"}, "notes_on_the_results": {"notes": ["The second strongest line, at 1805 cm⁻¹, is 88% as strong as the strongest, so a small error could make them change places.", "The Born charges, as means over directions and each element's atoms, are 1.10 for Li, 1.98 for Mg, 1.75 for Al and −0.69 for H. A line's dipole needn't follow from the mean Born charges, since their principal values run from −1.15 to −0.49 for H."]}, "run_times": {"this_property": ["r²SCAN DFPT Γ-point phonons, permittivity and Born charges with their ground state (68 atoms, 12 k-points, further k-points of its own for the field's response): 3.2 min on 16 vCPUs (Intel Xeon)."]}}